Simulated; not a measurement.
{"formula": "Cs4Sr3F10", "space_group": "I4/mmm", "property": "refractive index and optical absorption", "method": {"name": "r²SCAN by independent particles, moved to HSE06's gap, without excitons, local fields, phonons or spin–orbit coupling", "program": "dft", "known_error": "In our tests on 54 crystals with direct gaps over 1.2 eV, it missed the refractive index measured below the gap by 3% on average, while Abbe numbers were about a quarter too high, and absorption near the edge was often only half the measured."}, "notes": ["The onsets rest on HSE06's gap, which is too narrow in such halides, and leave out excitons, which lower a real edge and so take back part of that error. In our tests on five, that gap lay from 1.5 eV under the measured edge of absorption to 0.3 above it.", "The remaining notes are on the crystal's structure and ground state.", "The gap of a halide in r²SCAN is typically 25 to 35% too narrow, by our tests."], "structure": {"cell": {"a": 4.755, "c": 33.904}, "sites": [["Cs", "4e", 0, 0, 0.2955], ["Cs", "4e", 0, 0, 0.4304], ["Sr", "2a", 0, 0, 0], ["Sr", "4e", 0, 0, 0.1409], ["F", "4c", 0, 0.5, 0], ["F", "4e", 0, 0, 0.0703], ["F", "4e", 0, 0, 0.2113], ["F", "8g", 0, 0.5, 0.1395]], "relaxed_in": "r²SCAN", "starting_structure": "a calculated one from the Alexandria database"}, "values": {"refractive_index_at_long_wavelengths": 1.47, "electronic_permittivity": 2.17, "refractive_index_at_589_nm": 1.48, "birefringence_at_long_wavelengths": 0.002, "birefringence_at_589_nm": 0.003, "abbe_number": 85, "onset_of_direct_absorption_at_1_per_μm_eV": 8.07, "onset_above_band_gap_eV": 0.13, "onset_of_direct_absorption_at_10_per_μm_eV": 9.23, "direct_absorption_at_589_nm_per_μm": 0, "efficiency_of_an_ideal_solar_cell_0.5_μm_thick_by_direct_absorption_percent": 0.0}, "ground_state": {"method": "r²SCAN", "program": "dft", "energy_above_hull_meV_per_atom": 18, "magnetic_order": "none"}, "notes_on_the_results": {"notes": ["Every transition is moved up by 1.21 eV, which makes the least direct gap 7.98 eV, as in HSE06. The band gap in HSE06 is 7.94 eV, and without phonons nothing is absorbed between the two.", "The transition across r²SCAN's least direct gap, at Γ, is weak: its Kane energy 2|p|²/m is 0.80 eV, as a mean over polarisations (0.00 across c and 2.4 along c). The first transition at that point whose mean Kane energy is 1 eV or more lies 0.09 eV higher.", "The polarisations' onsets lie close together: their spread, from where one reaches 1 per μm to where all do, is 0.07 eV.", "Up to 15 eV, the mean ε₂, smoothed by 0.1 eV, has peaks of 2.5 at 10.8 eV and 3.1 at 14.6 eV."]}, "run_times": {"this_property": ["HSE06 single point with band energies (17 atoms, 25 k-points, bands at 5 k-points): 15 s on 16 vCPUs (AMD EPYC).", "r²SCAN single point with independent-particle optics (17 atoms, 49 k-points, 166 bands, k·p interpolation between the k-points): 3.8 min on 4 vCPUs (Intel Xeon).", "r²SCAN single point with independent-particle optics (17 atoms, 49 k-points, 1 k-point for the optics, 66 empty bands): 18 s on 4 vCPUs (AMD EPYC).", "Together these used 20 vCPU-minutes."]}}